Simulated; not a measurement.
{"formula": "Y10NiAl3", "space_group": "P6_3/mmc", "property": "orbital make-up of the electronic states", "method": {"name": "r²SCAN, with Löwdin's projections of the states", "program": "our DFT code", "known_error": "In our tests on 61 crystals, our DFT code and VASP agreed within 0.05 eV on a centre and 1 point on a share nine times in ten, but another choice of orbitals often changes a share by 10 to 60% of itself, and typically moves a centre by 0.1 eV, or by 0.3 for an early metal's d and 0.7 for a metal's p."}, "notes": ["Our DFT code projects the states on free atoms' orbitals, made orthogonal by Löwdin's method, and our own script averages over energy, so counts and shares are approximate.", "A shell's centre is the mean energy of the middle 80% of its filled states, over all its element's atoms, and its marks are the means around their 10% and 90% points. Its count includes its share of the bonds, so a formally empty shell has one too.", "Energies are from the Fermi level, and states are counted down to −12 eV, or −17 for Y 4d and Al 3p. A shell may have gaps between its marks, so its centre is a mean and needn't be a level. Weight in a distant band can pull a mark far out, and the centre too.", "Densities of states are of both spins, and are converged to about 5%, except beside narrow peaks and in dips. Those at the Fermi level are averaged over about 0.1 eV, so beside a steep edge they take in its tail.", "The rest of the states lies in shells that aren't named, such as most elements' outer s, or in no orbital, as between the atoms. Most metals' empty p shells aren't projected on, so their neighbours' counts and shares take in part of that weight.", "The d shell of Y is wide enough to take in part of the neighbours' states, so its weight in the filled states and at the Fermi level can be too high."], "caution": "The crystal's structure or ground state is in some doubt; see the notes after the results.", "structure": {"cell": {"a": 9.696, "c": 9.453}, "sites": [["Y", "2a", 0, 0, 0], ["Y", "6h", 0.5438, 0.0876, 0.25], ["Y", "12k", 0.2076, 0.4152, 0.0641], ["Ni", "2c", "1/3", "2/3", 0.25], ["Al", "6h", 0.883, 0.766, 0.25]], "relaxed_in": "r²SCAN", "starting_structure": "a calculated one from the Materials Cloud three-dimensional crystals database, as copied in the data set Massive Atomic Diversity"}, "values": {"filled_shells": {"Y 4d": {"electrons_per_atom": 2.0, "centre_eV": -1.26, "lower_mark_eV": -3.3, "upper_mark_eV": -0.3}, "Ni 3d": {"electrons_per_atom": 8.8, "centre_eV": -2.22, "lower_mark_eV": -2.5, "upper_mark_eV": -1.6}, "Al 3p": {"electrons_per_atom": 2.5, "centre_eV": -1.75, "lower_mark_eV": -3.7, "upper_mark_eV": -0.5}}, "states_at_the_fermi_level_per_eV_per_atom": 0.71, "mean_states_per_eV_per_atom_in_ranges_from_the_fermi_level": {"−1.5 to 0 eV": 0.92, "−0.3 to 0 eV": 0.77, "0 to 0.3 eV": 0.86, "0 to 1.5 eV": 1.03}, "shares_at_the_fermi_level_percent": {"Y 4d": 77, "Al 3p": 9, "Ni 3d": 3, "the rest": 12}, "states_at_the_fermi_level_per_eV_per_atom_of_its_element": {"Y 4d": 0.77, "Ni 3d": 0.25, "Al 3p": 0.31}}, "ground_state": {"method": "r²SCAN", "program": "our DFT code", "energy_above_hull_meV_per_atom": 4, "magnetic_order": "ferromagnetic", "kind_of_order_is_decided_in_this_method": false}, "notes_on_the_results": {"notes": ["Within 1.5 eV of the Fermi level the density of states, per eV and atom and averaged over about 0.1 eV, is highest (1.23) at −0.60 eV. Within 1.5 eV of the Fermi level it is lowest (0.58) at −1.40 eV.", "The remaining notes are on the crystal's structure and ground state.", "The magnetic order is undecided, since the lowest states are too close to rank with confidence. DFT often gives a metal weak moments that the real one lacks, so this one's may not be real."]}, "run_times": {"this_property": ["Our DFT code, r²SCAN single point with density of states (28 atoms, 100 k-points, 448-point k-mesh for the density of states, spin-polarised): 2.2 min on 16 vCPUs (AMD EPYC)."]}}